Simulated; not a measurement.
{"formula": "Sm2CuO4", "space_group": "I4/mmm", "property": "magnetic ground state among collinear orders", "method": {"name": "r²SCAN", "program": "our DFT code", "known_error": "On insulators without a U in our tests, it told rightly whether a magnet has a net moment or is an antiferromagnet in 124 of 135, missed measured ordered moments by 0.4 μB on average, and gave an order to 9 of 22 that really have none. Its competing phases and elements may have used one too. Put on one zero, their energies agreed within 0.13 meV per atom in nine of ten, but about one magnetic run in fifty ended in another state."}, "notes": ["The moments are spins alone, and a site's is that within a sphere whose radius is about 0.4 of its atom's shortest bond.", "Sm is calculated as trivalent, with its 4f electrons held in the core, so their moment and levels are left out. Its PAW file is pslibrary's, regenerated with an added f projector that was set by agreement with VASP.", "Sm's empty 4f level may really lie below the conduction band, and narrow the gap."], "caution": "Some of these results are doubtful; see the notes after them.", "structure": {"cell": {"a": 3.906, "c": 12.004}, "sites": [["Sm", "4e", 0, 0, 0.3504], ["Cu", "2a", 0, 0, 0], ["O", "4c", 0, 0.5, 0], ["O", "4d", 0, 0.5, 0.25]], "relaxed_in": "r²SCAN", "starting_structure": "a calculated one from the Materials Project"}, "values": {"magnetic_order_without_4f_moments": "antiferromagnetic", "kind_of_order_is_decided_in_this_method": true, "net_moment_without_4f_moments_μB_per_formula_unit": 0.0, "site_moments_without_4f_moments_μB": {"Cu": [0.48, -0.48]}, "list_of_orders": [{"order": "the ground state's order (spins opposed in all of the Cu–Cu pairs at 3.90 Å)", "energy_meV_per_magnetic_atom": -41}, {"order": "no moments", "energy_meV_per_magnetic_atom": 0}]}, "measured": ["The measured magnetic order of its Cu atoms is antiferromagnetic, with non-collinear Cu moments, by elastic neutron scattering (quoted by Armitage et al., arXiv:0906.2931, 2009).", "The measured magnetic order of its Sm atoms is antiferromagnetic, with the Cu moments in a non-collinear pattern (quoted by Armitage et al., arXiv:0906.2931, 2009). The calculation holds the 4f electrons of Sm in the core, and so leaves out their moments.", "The measured ordered moment of its Sm atoms is about 0.37 μB, by neutron diffraction (quoted by Riggs et al., arXiv:0909.3625, 2009). The calculation holds the 4f electrons of Sm in the core, and so leaves out their moments.", "A real order can be non-collinear, or repeat over a longer distance than any of the few arrangements that are calculated.", "An ordered moment that is measured by neutrons includes the orbital part, and in an antiferromagnet is lowered by zero-point fluctuations of the spins, while a calculated one is the spin within a sphere."], "ground_state": {"method": "r²SCAN", "program": "our DFT code", "energy_above_hull_meV_per_atom": 0}, "notes_on_the_results": {"notes": ["By their coarse meshes of k-points, the list's energies can be several meV off.", "Spins are opposed in all of the Cu–Cu pairs at 3.91 Å and in none at 5.52 Å. The spins form alternating (110) layers, 2.8 Å apart. The pairs that O bridges at over 140° are Cu–O–Cu at 3.91 Å (180°), all opposed.", "This is the lowest state found from seven collinear starts. The list's distances and energies, per Cu, are from rougher runs with fewer k-points, on the structure relaxed from parallel spins. With the two compared states relaxed and with the full k-points, this state lies 46 meV per Cu below the state without moments. In the list, the state at 0 is a metal.", "Without a U, the gap in r²SCAN of a compound with moments on an open d shell can be several times too narrow."]}}